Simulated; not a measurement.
{"film": "amorphous InGaZnO₄", "defect": "two H in an oxygen vacancy", "method": "Plane-wave PAW DFT in VASP 6.6.1, with the potentials In_d, Ga_d_GW, Zn, O and H, at 450 eV, in a periodic amorphous cell of about 72 metal atoms, made self-consistent at the one k-point (¼, ¼, ¼). Each run begins with a rough one in PBEsol, which in a charged cell gives a BRMIX warning, as it starts from neutral atoms. Every run is a single point at a structure that r²SCAN relaxed in our DFT code, in a cell that a learned potential had quenched. A defect's structure is a minimum from a search about one site. It needn't be the lowest there, nor its charge the stable one. The cell has one defect for about 100 O, and a uniform background cancels any charge. Its O are matched to the perfect film's by the least movement, which also names any vacant site, and a distance from the defect is from the nearest of that site and its H. r²SCAN and LAK are meta-GGAs, and HSE06 is a screened hybrid. A shift is a core electron's binding energy, as XPS sees it, less its element's mean in the perfect cell. An initial-state shift has no hole, and is that of the depth of r²SCAN's 1s level, for the metals too. A shift with the hole comes from the cost in total energy of taking an electron from one atom's O 1s, In 3d, Ga 2p or Zn 2p shell and out of the cell, while the valence electrons relax, without spin, and the atoms and the other core electrons are held. That cost less the 1s level's depth is set against its mean over eight O, or two atoms of that metal, drawn at random from the perfect cell, and the difference is added to the initial-state shift. A defect's cell is aligned with the perfect one on the levels of the half of the atoms that lie furthest from the defect. The atoms described are any hydroxyl's O, the nearest metal to any H on metal and, where electrons are trapped, the nearby metal or pair of metals whose spheres gain most s electrons in r²SCAN. Beside an H, those must also match the metals that hold the electrons in our DFT code. If that leaves no O or no metal, the most changed one is added, which is that within 4 Å whose 1s level the defect moves most, up or down. In, Ga and Zn count as bonded to O within 2.65, 2.35 and 2.5 Å, and to H within 2.45, 2.2 and 2.25, and H to O within 1.3.", "film's_making": "The film is modelled by 8 cubic, periodic and stoichiometric cells of 168 atoms, with no surface and no hydrogen of their own. A learned potential cooled each from a melt, at 10 K/ps from 1,900 to 700 K, at no pressure. r²SCAN relaxed the cells to zero pressure, though a cube keeps a shear stress of about 1 GPa, and aged them: it put a vacancy (neutral, and +2) or a proton at each O, or a hydride beside each metal atom, relaxed, undid that and relaxed again, and kept any form that was over 0.04 eV lower with no O–O or metal–metal bond. A wider search can still find lower ones. A sputtered or ALD film isn't made so, and its structure may differ.", "known_errors": "An initial-state shift can have the wrong sign beside a defect: in our first 450 or so defects, r²SCAN's hole added 0.4 to 1.0 eV at a hydroxyl, and took 0.3 to 1.0 eV from a metal with trapped electrons, 0.2 ± 0.1 from a hydride's metal and 0.1 ± 0.2 from an O beside a vacancy. Beside a charged defect that was alone, with no free carriers, the shifts would be roughly 0.2 eV higher for each positive charge and lower for each negative one, which can be 100% of them, and that isn't added. The few drawn atoms leave the zero of the shifts with a hole unsure by about 0.04 eV, or 8% of a shift of 0.5 eV. In five defects' cells, a cutoff of 600 eV or four k-points moved r²SCAN's shifts by at most 0.01 eV, or 2% of their mean size. Between gases, such shifts were within about 5% of those of PySCF with all electrons, though each metal had only two or three gases. No larger cell was tried, and no second code has repeated a film.", "lab_check": "Against hydroxyls' measured O 1s shifts in eight crystalline hydroxides and oxyhydroxides, r²SCAN's were 14% (0.16 eV) off on average, mostly too small, which passes our bar of 25%. LAK's and HSE06's were 12% off. In amorphous InGaZnO₄, ZnGa₂O₄ and ZnAl₂O₄, seven separations of O 1s from a metal's line, less the same in that metal's own oxide, were 92% (0.23 eV) off in r²SCAN, which misses that bar, though the sources themselves scatter by 0.1 to 0.3 eV. The shifts of metal–metal bonds in GaSe and InSe had the right sign and were 33% too small, but are too few for a test. No shift at a vacancy or a hydride was checked.", "series": "XPS shifts: pairs of H in oxygen vacancies in amorphous InGaZnO₄", "cell": {"name": "cell 1, site 81", "atoms_with_no_defect": "In24 Ga24 Zn24 O96", "side_Å": 12.93, "film's_density_g/cm³": 5.84}, "charge": "0", "hydrogen_is": "two H on metals", "metals_about_the_vacant_site_in_the_perfect_film": "InGa2", "atoms_within_4_Å_of_the_defect_or_described_below,_by_their_numbers_in_this_cell,_xyz_in_Å": "the vacant site: 0.72 -0.10 -0.19; H 167: 0.00 0.00 0.00; H 168: 1.69 -1.30 -0.57; Ga 43: -0.59 -0.94 1.13; In 0: 3.11 -0.35 -0.40; Ga 44: -0.01 1.75 -0.51; Zn 61: 0.78 -2.87 -0.93; O 135: 1.15 1.17 -1.89; O 102: -0.71 1.89 1.38; O 155: 2.10 -3.53 0.48; O 116: 0.00 -1.91 -2.50; O 100: -0.78 -2.60 0.33; O 80: -2.70 -0.71 -0.92; O 85: 0.54 -1.33 2.57; Zn 67: 0.33 0.04 -3.13; O 74: -2.34 -0.77 1.70; O 147: -1.64 2.15 -1.31; O 140: 2.36 -3.27 -2.75; O 129: 3.87 -0.74 -2.60; O 141: 4.62 -1.72 0.48; O 154: 3.28 0.15 1.77; Zn 70: 1.45 -3.10 2.26; O 99: 1.00 3.30 -0.40; O 157: 3.76 1.62 -0.55; Ga 26: -3.12 1.03 -1.32; Ga 41: 4.08 -2.55 -2.89; Zn 51: 1.93 -0.09 3.16; In 19: 4.08 -4.06 0.20; In 18: -2.07 -1.70 -2.68; O 109: 0.50 -4.88 -1.40; In 8: 2.56 2.87 -1.91; Ga 30: -3.44 -1.81 0.52; Zn 65: -0.47 1.71 3.50; Ga 28: 4.38 -1.49 2.36; In 2: 0.99 -2.59 -4.29", "atoms": [{"line": "O 1s of atom 135", "is": "the most changed O within 4 Å", "neighbours_(and_how_many_O_each_metal_has)": "Zn at 1.87 Å (4 O), Ga at 1.89 Å (4 O), In at 2.21 Å (6 O)", "from_the_defect_Å": 2.16, "in_the_perfect_film": "Zn at 1.84 Å (4 O), Ga at 1.91 Å (5 O), In at 2.15 Å (6 O)", "moved_from_there_Å": 0.63, "initial-state_shift_in_r²SCAN_eV": -0.12, "of_which_the_change_from_the_perfect_film_eV": 0.61, "shift_with_the_hole_eV": {"r²SCAN": -0.21, "LAK": -0.21, "HSE06": -0.23}}, {"line": "Ga 2p of atom 43", "is": "the nearest metal to an H on metal", "neighbours": "O at 1.85, 1.85 and 1.87 Å; H at 1.59 Å; nearest metal Ga at 3.03 Å", "from_the_defect_Å": 1.59, "in_the_perfect_film": "O at 1.89, 1.89, 1.93, 2.06 and 2.07 Å; nearest metal Zn at 2.92 Å", "moved_from_there_Å": 0.42, "initial-state_shift_in_r²SCAN_eV": 0.32, "of_which_the_change_from_the_perfect_film_eV": 0.09, "shift_with_the_hole_eV": {"r²SCAN": 0.15, "LAK": 0.16, "HSE06": 0.15}}, {"line": "In 3d of atom 0", "is": "the nearest metal to an H on metal", "neighbours": "O at 2.08, 2.22, 2.23 and 2.36 Å; H at 1.72 Å; nearest metal Zn at 2.93 Å", "from_the_defect_Å": 1.72, "in_the_perfect_film": "O at 2.15, 2.20, 2.20, 2.22, 2.28 and 2.28 Å; nearest metal Zn at 3.05 Å", "moved_from_there_Å": 0.27, "initial-state_shift_in_r²SCAN_eV": 0.27, "of_which_the_change_from_the_perfect_film_eV": 0.24, "shift_with_the_hole_eV": {"r²SCAN": 0.08, "LAK": 0.09, "HSE06": 0.06}}], "other_atoms_within_4_Å": {"columns": "the atom (and its neighbours), its distance from the defect in Å, its initial-state shift in r²SCAN, and the change in that from the perfect film, in eV", "rows": ["Ga 44 (4 O and 1 H, was 5 O) 1.82 0.20 0.63", "Zn 61 (5 O and 1 H, was 5 O) 1.84 -0.07 0.09", "O 102 (In2GaZn, was In2Ga2) 2.44 0.20 0.22", "O 155 (InZn3, was In2Zn2) 2.50 -0.43 -0.53", "O 116 (In2Zn2) 2.63 -0.12 -0.19", "O 100 (Ga2Zn, was Ga2Zn2) 2.74 -0.26 -0.16", "O 80 (InGa2) 2.94 0.30 -0.13", "O 85 (InGaZn2) 2.95 0.45 0.07", "Zn 67 (4 O) 2.96 0.10 0.04", "O 74 (Ga3) 3.00 0.16 0.08", "O 147 (Ga2Zn) 3.01 0.47 0.26", "O 140 (InGa2Zn) 3.01 0.21 0.07", "O 129 (In2GaZn) 3.03 0.00 -0.01", "O 141 (In3Ga) 3.15 0.21 0.58", "O 154 (In2GaZn) 3.19 -0.03 0.01", "Zn 70 (4 O) 3.36 0.14 -0.23", "O 99 (In2Ga) 3.42 -0.38 0.20", "O 157 (In3Zn) 3.51 -0.17 0.11", "Ga 26 (4 O) 3.54 0.18 0.04", "Ga 41 (4 O) 3.55 -0.03 0.03", "Zn 51 (4 O) 3.56 0.21 0.12", "In 19 (7 O, was 6 O) 3.73 0.02 -0.28", "In 18 (5 O) 3.79 0.03 -0.23", "O 109 (InGaZn2) 3.85 -0.01 -0.18", "In 8 (6 O) 3.89 -0.34 0.24", "Ga 30 (5 O) 3.92 0.03 -0.06", "Zn 65 (4 O) 3.93 0.47 -0.02", "Ga 28 (5 O) 3.99 0.50 0.24", "In 2 (5 O) 4.00 -0.03 0.14"]}, "initial-state_shifts_in_r²SCAN_of_the_cell's_95_O": {"mean_change_from_the_perfect_film_of_the_16_within_4_Å_eV": 0.06, "greatest_eV": {"here": 0.83, "at_the_same_sites_in_the_perfect_film": 0.9}, "number_over_+0.8_eV": {"here": 1, "at_the_same_sites_in_the_perfect_film": 1}}, "mean_seconds_for_one_hole_on_16_vCPUs,_with_the_last_two_starting_from_r²SCAN's_orbitals": {"the start in PBEsol": 288, "r²SCAN": 446, "LAK": 484, "HSE06": 2699}, "run_times": ["r²SCAN ground state, with core levels and field gradients, in VASP, 2 runs (168 to 169 atoms): 577 to 919 s each on 16 vCPUs (AMD EPYC).", "single points with a core hole in r²SCAN, then LAK, then HSE06, in VASP, 3 runs (169 atoms): 3,653 to 4,070 s each on 16 vCPUs (AMD EPYC, Intel Xeon).", "LAK ground state, with core levels and field gradients, in VASP (169 atoms): 687 s on 16 vCPUs (AMD EPYC).", "HSE06 ground state, with core levels and field gradients, in VASP (169 atoms): 3,444 s on 16 vCPUs (Intel Xeon)."]}